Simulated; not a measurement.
{"formula": "BaSrHfSnO6", "space_group": "F-43m", "property": "Seebeck coefficient against doping and temperature", "of": {"carriers": "electrons"}, "method": {"name": "Boltzmann equation at a constant relaxation time, on HSE06's bands with spin–orbit coupling, as our own script fitted them to its levels and r²SCAN's", "program": "The DFT code and BoltzTraP2 26.3.1", "known_error": "In our only tests with gaps over 1 eV in r²SCAN, on three oxides and TiCoSb, whose gaps reach 2.2 eV, it fell short of all 14 measured coefficients, typically by a third."}, "notes": ["BoltzTraP2 interpolated the bands from 64 k-points that symmetry leaves distinct, and misses further points near the edges by about 1 meV.", "Each mass is that of one parabolic band with as many electrons and the same conductivity or Seebeck coefficient.", "While one sign of carrier conducts, the coefficient depends on how the relaxation time changes with energy, and not on its length. The second set of values has scattering in proportion to the density of states, which in doped crystals missed measurements by more, nearly always falling short, and sometimes had the wrong sign.", "Doping only moves the Fermi level in the static crystal's bands, which is crude at 10²¹ per cm³. Phonon drag and polarons are left out, and whether the crystal can be so doped or so heated isn't calculated.", "The remaining notes are on the crystal's structure and ground state.", "The gap in r²SCAN is typically 20 to 30% too narrow, by our tests."], "caution": "Some of these results are doubtful; see the notes after them.", "values": {"net_doping_per_cm3": [1e+18, 1e+19, 1e+20, 1e+21], "seebeck_coefficient_microvolt_per_K": {"300 K": [-359, -174, -49, null], "600 K": [-450, -256, -95, null], "900 K": [-507, -311, -140, null]}, "seebeck_coefficient_with_scattering_by_density_of_states_microvolt_per_K": {"300 K": [-310, -133, -28, null], "600 K": [-400, -209, -58, null], "900 K": [-450, -256, -84, null]}, "conductivity_over_relaxation_time_1e18_per_ohm_m_s": {"300 K": [0.078, 0.77, 7.2, null], "600 K": [0.076, 0.75, 7.0, null], "900 K": [0.073, 0.72, 6.8, null]}, "fermi_level_above_the_conduction_band_bottom_eV": {"300 K": [-0.04, 0.03, 0.21, null], "600 K": [-0.14, -0.01, 0.2, null], "900 K": [-0.26, -0.07, 0.18, null]}, "conductivity_mass_in_electron_masses": {"300 K": [0.36, 0.36, 0.39, null], "600 K": [0.37, 0.38, 0.4, null], "900 K": [0.39, 0.39, 0.41, null]}, "seebeck_mass_in_electron_masses": {"300 K": [0.35, 0.35, 0.36, null], "600 K": [0.36, 0.36, 0.37, null], "900 K": [0.37, 0.37, 0.4, null]}, "highest_power_factor_over_relaxation_time_1e10_W_per_m_K2_s": {"300 K": 2.5, "600 K": 10, "900 K": 25}, "doping_at_that_power_factor_per_cm3": {"300 K": 2e+19, "600 K": 5e+20, "900 K": 5e+20}, "seebeck_coefficient_at_that_power_factor_microvolt_per_K": {"300 K": -129, "600 K": -61, "900 K": -90}, "with_a_coefficient_of_at_least_100_microvolt_per_K": {"highest_power_factor_over_relaxation_time_1e10_W_per_m_K2_s": {"600 K": 6.7, "900 K": 16}, "doping_at_that_power_factor_per_cm3": {"600 K": 5e+19, "900 K": 3e+20}, "seebeck_coefficient_at_that_power_factor_microvolt_per_K": {"600 K": -136, "900 K": -101}}, "gap_of_these_bands_eV": 5.81}, "structure": {"cell": {"a": 8.242}, "sites": [["Ba", "4a", 0, 0, 0], ["Sr", "4b", 0.5, 0.5, 0.5], ["Hf", "4c", 0.25, 0.25, 0.25], ["Sn", "4d", 0.75, 0.75, 0.75], ["O", "24g", -0.0008, 0.25, 0.25]], "relaxed_in": "r²SCAN", "starting_structure": "a calculated one from the Materials Project"}, "ground_state": {"method": "r²SCAN", "program": "dft", "energy_above_hull_meV_per_atom": 19, "magnetic_order": "none"}, "notes_on_the_results": {"notes": ["The bands are r²SCAN's, corrected by a fit to HSE06's own levels at 45 k-points. Near the edges the fit misses a point that is left out of it by about 3 meV, on average.", "The bands have a gap of 5.81 eV, against a gap of 4.88 eV in r²SCAN with spin–orbit coupling.", "Within 0.3 eV of their bottom, the conduction bands have minima at Γ (one valley).", "A null Seebeck coefficient at one doping is where the Fermi level would lie over 0.5 eV beyond the gap, which wasn't calculated.", "The highest power factor is sought among the dopings of 10¹⁷ to 10²¹ per cm³ that give the coefficient the carriers' own sign, and leave the Fermi level within 0.5 eV of the gap. At 600 and 900 K it is still rising at one of those limits. At 600 and 900 K its coefficient is under 100 μV/K in size, so the carriers' own conduction of heat would leave a poor thermoelectric."]}, "run_times": {"this_property": ["r²SCAN+SOC single point with band energies, 3 runs (10 atoms, 4×4×4 k-mesh): from 14 s (bands at 4 k-points) to 25 s (bands at 20 k-points) on 4 vCPUs (AMD EPYC), summing to 61 s.", "r²SCAN+SOC single point with band energies (10 atoms, 4×4×4 k-mesh, bands at 63 k-points): 25 s on 16 vCPUs (AMD EPYC).", "Gaussian-process model of a hybrid's correction to the bands, 3 runs: 2 to 3 s each on 4 vCPUs (AMD EPYC), summing to 7 s.", "HSE06+SOC single point with band energies, 2 runs (10 atoms, 3×3×3 k-mesh, light settings): 73 s (bands at 18 k-points) and 1.8 min (bands at 23 k-points) on 16 vCPUs (AMD EPYC).", "BoltzTraP2, band interpolation and Boltzmann transport (10 atoms, 30 bands, 64 irreducible k-points): 14 s on 4 vCPUs (AMD EPYC).", "BoltzTraP2, band interpolation and search for valleys (10 atoms, 30 bands, 64 irreducible k-points): 4 s on 4 vCPUs (AMD EPYC).", "Together these used 60 vCPU-minutes."]}}